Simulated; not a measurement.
{"formula": "Tl3PbI5", "space_group": "P2_12_12_1", "property": "effective masses", "method": {"name": "r²SCAN+rVV10 without spin–orbit coupling or phonons, as the bare bands' conductivity masses, averaged over each edge's carriers at 300 K", "program": "The DFT code and BoltzTraP2 26.3.1", "known_error": "Without spin–orbit coupling, masses in compounds of Tl, Pb, Bi, Po or At can be far off, and in our tests on two lead chalcogenides were about four times the measured ones or more."}, "notes": ["A carrier's mass is the harmonic mean over directions.", "The distance to the next band is the least at one k-point, among the states within 0.1 eV of the edge.", "Spin–orbit coupling on its heavy atoms can change the masses markedly.", "Coordinates of k are in the reciprocal axes of the conventional cell.", "The remaining notes are on the crystal's structure and ground state.", "Without spin–orbit coupling, the gap in r²SCAN+rVV10 of a halide of Tl or Pb is typically about 10% too narrow.", "With spin–orbit coupling a gap in r²SCAN+rVV10 is usually too narrow, so it needn't be nearer the real one than the gap without."], "caution": "Some of these results are doubtful; see the notes after them.", "values": {"electron_mass_mₑ": 0.78, "electron_masses_by_direction_mₑ": {"along b": 0.55, "along a": 0.83, "along c": 1.2}, "electron_density_of_states_mass_mₑ": 0.93, "effective_density_of_conduction_states_at_300_K_per_cm3": 2.3e+19, "conduction_bottom_at": "Γ", "distance_to_the_next_conduction_band_eV": 0.02, "hole_mass_mₑ": 2.6, "hole_masses_by_direction_mₑ": {"along b": 1.8, "along c": 2.3, "along a": 5.4}, "hole_density_of_states_mass_mₑ": 5.0, "effective_density_of_valence_states_at_300_K_per_cm3": 2.8e+20, "valence_top_at": "near k = (0.2, 0.37, 0)", "distance_to_the_next_valence_band_eV": 0.0}, "structure": {"cell": {"a": 8.891, "b": 9.638, "c": 16.125}, "sites": [["Tl", "4a", 0.059, 0.0944, 0.2877], ["Tl", "4a", 0.075, 0.1711, 0.9747], ["Tl", "4a", 0.2182, 0.7026, 0.0554], ["Pb", "4a", 0.0733, 0.5446, 0.7947], ["I", "4a", 0.0862, 0.9979, 0.5235], ["I", "4a", 0.083, 0.8537, 0.8669], ["I", "4a", 0.0955, 0.4432, 0.3912], ["I", "4a", 0.2337, 0.2118, 0.7766], ["I", "4a", 0.2284, 0.3445, 0.1472]], "relaxed_in": "r²SCAN+rVV10", "starting_structure": "a calculated one from the Materials Project"}, "ground_state": {"method": "r²SCAN+rVV10", "program": "dft", "energy_above_hull_meV_per_atom": 4, "magnetic_order": "none"}, "notes_on_the_results": {"notes": ["With spin–orbit coupling the conduction bottom is at a point near k = (0.33, 0.4, 0.02), so the electrons' masses may differ from these.", "The remaining notes are on the crystal's structure and ground state.", "The ground state's band edges weren't searched for again with spin–orbit coupling, so its gap with that may be too wide."]}, "run_times": {"this_property": ["r²SCAN+rVV10 single point with band energies, 7 runs (36 atoms, 8 k-points): from 10 s (bands at 1 k-point) to 16 min (bands at 320 k-points) on 16 vCPUs, summing to 44 min.", "BoltzTraP2, band interpolation and Boltzmann transport (36 atoms, 22 bands, 565 irreducible k-points): 8 s on 4 vCPUs (Intel Xeon).", "Together these used 12 vCPU-hours."]}}